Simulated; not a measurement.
{"material": "amorphous SiO₂/largely crystalline HfO₂ with an oxide layer of 75% Ce and 25% Nb", "family": "dipole layers between amorphous silica and largely crystalline hafnia", "design": {"dopant": "Nb", "codopant": "Ce", "share": 75}, "added_cations_1e14_per_cm2": {"Ce": 5.44, "Nb": 1.81}, "method": "Learned potentials made this structure. NEP89 quenched the two films, and PET-MAD relaxed them, and then, with every mass set to 25 u, melted the middle of the stack at 5000 K, held it at 3200 K for 4.5 ps, cooled it to 1400 K in 9 ps and then to 100 K, and relaxed it. r²SCAN at 500 eV (PAW, Γ point, dipole correction) then relaxed it for up to 12 steps, towards 0.12 eV/Å. Atoms tagged 0 stayed where the potentials put them, and those tagged 2 moved as one body. The undoped stacks' and crystalline oxides' values were calculated beforehand in the DFT code, with the same PAW files. A threshold shift is the vacuum step of a blank, which is the same stack with a layer of HfO₂, less this stack's.", "check_against_measurements": "This method missed its check: for six elements, differences between mean shifts were 0.32 V off, where 0.25 was allowed and predicting no change gives 0.44. That supports a large change's direction, and not its size. The other quantities are unchecked. No measured shift was compared for Ce. No measured shift was compared for Nb.", "limits": "There is no silicon channel, gate metal or fixed charge, and the layer was put at the interface by hand. The potentials have no explicit long-range electrostatics. PET-MAD's energies favour large dipoles more than r²SCAN's do, so it probably exaggerates differences between layers. The slab's free faces can set its gap. The melt's height is fixed by an assumed volume for each oxide, which the added thickness mostly repeats.", "note": "This is one small glass. Its step scatters from glass to glass by 0.6 to 1.2 V, depending on the layer, so only the mean of many is a prediction. A state's shares are as the DFT code divides it among the atoms, and another division would give other shares.", "zero_of_the_shifts": "The blank only adds HfO₂ to HfO₂, which should shift nothing, yet its vacuum step lies 0.26 ± 0.05 V from that of the stack with no layer, for an unknown cause. So the zero of these shifts is unsure by about that much, and those from the blank were mostly more negative than the measured ones.", "threshold_shift_of_all_cells_V": {"mean": -0.548, "standard_error": 0.058, "cells": 121, "mean_from_the_stack_with_no_layer": -0.285}, "r2SCAN": {"vacuum_step_hafnia_less_silica_eV": -2.158, "slab_gap_eV": 1.82, "highest_filled_state_shares": {"Si": 0.03, "O": 0.94, "Hf": 0.0, "Nb": 0.0, "Ce": 0.03}, "lowest_empty_state_shares": {"Si": 0.0, "O": 0.04, "Hf": 0.0, "Nb": 0.0, "Ce": 0.96}, "threshold_shift_V": 0.183, "largest_force_left_eV_per_angstrom": 0.092, "dopants": {"Ce": {"effective_coordination_number": 5.34, "oxygen_bond_angstrom": 2.251, "share_of_its_oxygens_on_Si": 0.43, "share_of_its_oxygens_on_Hf": 0.53}, "Nb": {"effective_coordination_number": 4.62, "oxygen_bond_angstrom": 1.923, "share_of_its_oxygens_on_Si": 0.1, "share_of_its_oxygens_on_Hf": 0.6}}, "Si_O_Si_bridges": 40, "oxygens_on_one_Si": 16, "O_O_bonds": 0}, "structure_from_the_learned_potentials": {"cell_angstrom": [10.5, 10.5, 30.0], "elements": "Si Si O O O Si O Si Si O O Si O O Si O O O O O O Si O O Si Si Si Si O O O Si O O O O Si O Si O O O O O Si O O O Si O O Si O Si O O Si O O O Si O Si O O O O O Si O Si O O O O Hf O Hf O Hf O O Hf O Hf Hf O O Hf O O O Hf O Hf O Hf O O O Hf O Hf O Hf Hf O Hf O O O O O O O O O O O O Hf O O O O Hf Hf O O Hf O O O Hf Hf Hf O Hf O O Hf O O O O Nb O O O Ce Nb O O O Ce O O O O O Ce O Ce O O Ce O Ce O", "tags": "0110110001000111101101101011110110011101111111001001001110100000110001002121111122221222211212122111112211122121112121212212121212222122211122111111111111111111111111111", "positions_angstrom": [[5.265, 9.789, 6.419], [7.575, 5.732, 9.485], [0.254, 3.68, 11.527], [4.364, 3.748, 6.824], [3.342, 7.684, 14.889], [1.716, 6.247, 12.198], [2.082, 4.79, 7.474], [4.171, 7.804, 8.432], [0.012, 1.104, 7.146], [3.685, 10.008, 12.109], [4.382, 6.175, 8.151], [0.307, 8.926, 6.154], [2.952, 1.602, 7.629], [2.435, 5.232, 16.402], [9.019, 8.767, 11.491], [1.499, 8.119, 17.226], [6.978, 6.589, 13.168], [5.263, 8.869, 7.796], [9.54, 1.997, 13.009], [9.669, 10.126, 12.032], [6.665, 4.502, 8.944], [3.743, 8.492, 11.543], [1.807, 2.938, 9.341], [0.81, 10.486, 6.257], [10.39, 0.605, 13.098], [8.231, 9.89, 6.391], [10.26, 4.86, 10.521], [6.561, 7.431, 11.84], [4.998, 4.226, 13.091], [1.404, 0.804, 12.542], [0.596, 0.721, 8.644], [6.211, 0.587, 14.89], [2.706, 4.97, 12.179], [3.448, 6.298, 5.783], [4.139, 8.991, 5.493], [7.391, 8.812, 11.636], [2.823, 0.858, 11.794], [6.706, 2.992, 11.117], [2.056, 1.378, 8.962], [9.501, 7.598, 12.482], [9.359, 8.375, 9.954], [10.462, 0.239, 14.671], [6.585, 6.667, 10.404], [4.069, 2.981, 15.792], [10.286, 3.447, 13.076], [2.444, 7.677, 11.993], [1.498, 8.148, 5.363], [10.365, 4.466, 8.95], [9.125, 3.282, 19.487], [6.758, 9.815, 5.732], [2.825, 8.132, 7.574], [5.806, 3.462, 9.864], [8.307, 6.558, 8.243], [2.994, 7.885, 5.966], [4.0, 8.222, 9.97], [2.719, 0.623, 10.18], [3.874, 3.888, 11.976], [8.932, 0.849, 6.783], [0.728, 3.436, 14.377], [9.318, 9.075, 5.465], [3.603, 5.219, 7.044], [0.397, 2.699, 7.035], [4.455, 2.186, 7.43], [5.073, 0.924, 6.593], [4.461, 4.143, 10.477], [0.707, 6.108, 10.925], [5.297, 2.321, 8.829], [10.45, 8.149, 7.572], [1.056, 3.74, 8.144], [5.044, 7.856, 12.305], [9.045, 8.014, 8.402], [8.076, 9.159, 7.824], [2.116, 5.67, 24.577], [9.354, 7.032, 20.446], [9.112, 5.67, 24.574], [2.23, 8.615, 19.06], [1.882, 2.613, 17.459], [3.833, 5.969, 20.458], [5.255, 5.873, 16.098], [7.285, 0.491, 20.503], [9.105, 2.861, 24.633], [2.11, 0.42, 24.583], [0.363, 1.712, 24.211], [0.366, 0.458, 22.628], [7.412, 9.455, 16.863], [9.118, 9.549, 23.114], [9.116, 0.421, 24.585], [0.362, 3.184, 22.825], [3.864, 6.96, 24.209], [5.903, 3.759, 17.517], [5.586, 9.725, 20.939], [5.613, 8.11, 24.637], [7.484, 6.396, 20.51], [5.609, 0.42, 24.57], [1.634, 6.89, 15.557], [7.371, 0.453, 22.627], [2.114, 4.298, 23.106], [9.28, 4.333, 20.797], [10.427, 2.292, 19.65], [2.17, 1.749, 20.682], [5.789, 3.315, 19.506], [1.945, 7.093, 20.404], [9.109, 4.295, 23.108], [7.35, 5.706, 22.627], [0.396, 5.809, 20.484], [3.907, 0.688, 20.518], [7.71, 4.719, 15.289], [5.606, 4.3, 23.11], [2.116, 2.862, 24.634], [7.779, 2.347, 19.715], [2.114, 8.112, 24.635], [4.062, 2.103, 18.945], [2.159, 9.73, 20.949], [5.646, 1.736, 20.821], [7.368, 8.43, 22.825], [5.29, 4.491, 21.016], [5.609, 5.668, 24.588], [9.126, 10.206, 20.923], [3.852, 0.451, 22.622], [3.873, 7.325, 18.858], [5.614, 9.542, 23.106], [5.606, 2.86, 24.634], [7.184, 7.416, 18.7], [3.865, 8.427, 22.817], [9.29, 10.089, 17.073], [3.858, 1.711, 24.203], [2.169, 3.254, 19.33], [3.861, 3.174, 22.809], [5.572, 7.11, 20.726], [7.363, 6.96, 24.211], [0.366, 8.43, 22.815], [0.368, 5.708, 22.622], [7.356, 3.18, 22.815], [0.476, 0.484, 20.44], [0.366, 6.964, 24.205], [2.115, 9.548, 23.108], [3.868, 5.704, 22.626], [5.504, 8.501, 19.127], [5.43, 8.751, 16.981], [0.827, 10.078, 18.729], [7.359, 1.714, 24.205], [9.119, 8.11, 24.637], [2.193, 4.565, 21.01], [6.43, 0.828, 16.512], [7.194, 4.88, 19.348], [4.217, 4.492, 16.778], [8.68, 5.249, 10.584], [3.468, 2.302, 12.108], [9.079, 3.804, 17.943], [5.34, 7.881, 14.934], [0.43, 9.747, 16.289], [6.939, 10.063, 18.797], [4.628, 0.195, 14.827], [3.833, 9.941, 18.877], [3.929, 0.952, 16.771], [7.674, 7.504, 15.96], [2.123, 0.118, 16.298], [3.81, 4.602, 18.849], [10.273, 5.806, 16.076], [6.722, 1.772, 13.971], [0.46, 3.851, 16.514], [1.037, 6.252, 13.669], [7.482, 5.463, 17.118], [0.85, 4.779, 18.822], [0.121, 8.268, 15.159], [7.02, 3.677, 13.154], [9.125, 4.58, 13.222], [9.064, 6.634, 14.261], [7.003, 9.653, 14.771]]}, "structure_after_r2SCAN": {"cell_angstrom": [10.5, 10.5, 30.0], "elements": "Si Si O O O Si O Si Si O O Si O O Si O O O O O O Si O O Si Si Si Si O O O Si O O O O Si O Si O O O O O Si O O O Si O O Si O Si O O Si O O O Si O Si O O O O O Si O Si O O O O Hf O Hf O Hf O O Hf O Hf Hf O O Hf O O O Hf O Hf O Hf O O O Hf O Hf O Hf Hf O Hf O O O O O O O O O O O O Hf O O O O Hf Hf O O Hf O O O Hf Hf Hf O Hf O O Hf O O O O Nb O O O Ce Nb O O O Ce O O O O O Ce O Ce O O Ce O Ce O", "tags": "0110110001000111101101101011110110011101111111001001001110100000110001002121111122221222211212122111112211122121112121212212121212222122211122111111111111111111111111111", "positions_angstrom": [[5.265, 9.789, 6.419], [7.59, 5.722, 9.476], [0.155, 3.486, 11.455], [4.364, 3.748, 6.824], [3.258, 6.99, 14.851], [1.754, 6.065, 12.21], [2.082, 4.79, 7.474], [4.171, 7.804, 8.432], [0.012, 1.104, 7.146], [3.636, 9.896, 12.094], [4.382, 6.175, 8.151], [0.307, 8.926, 6.154], [2.952, 1.602, 7.629], [2.347, 4.589, 16.299], [9.021, 8.596, 11.521], [1.38, 7.446, 17.198], [6.906, 6.416, 13.135], [5.263, 8.869, 7.796], [9.511, 1.723, 13.07], [9.758, 9.87, 12.14], [6.665, 4.502, 8.944], [3.707, 8.378, 11.558], [1.817, 2.939, 9.342], [0.81, 10.486, 6.257], [10.443, 0.364, 13.199], [8.231, 9.89, 6.391], [10.24, 4.762, 10.519], [6.542, 7.339, 11.841], [5.106, 3.929, 13.168], [1.41, 0.703, 12.6], [0.596, 0.721, 8.644], [6.242, -0.184, 14.726], [2.813, 4.85, 12.278], [3.448, 6.298, 5.783], [4.139, 8.991, 5.493], [7.399, 8.709, 11.701], [2.802, 0.758, 11.791], [6.795, 2.841, 11.046], [2.056, 1.378, 8.962], [9.44, 7.346, 12.436], [9.356, 8.326, 9.965], [10.538, -0.058, 14.767], [6.579, 6.642, 10.385], [4.015, 2.292, 15.658], [10.244, 3.196, 12.998], [2.438, 7.527, 12.044], [1.498, 8.148, 5.363], [10.365, 4.466, 8.95], [9.068, 2.562, 19.359], [6.758, 9.815, 5.732], [2.825, 8.132, 7.574], [5.861, 3.421, 9.863], [8.307, 6.558, 8.243], [2.994, 7.885, 5.966], [3.965, 8.172, 9.98], [2.687, 0.593, 10.182], [3.957, 3.745, 12.043], [8.932, 0.849, 6.783], [0.763, 3.168, 14.232], [9.318, 9.075, 5.465], [3.603, 5.219, 7.044], [0.397, 2.699, 7.035], [4.455, 2.186, 7.43], [5.073, 0.924, 6.593], [4.556, 4.082, 10.57], [0.788, 5.918, 10.921], [5.297, 2.321, 8.829], [10.45, 8.149, 7.572], [1.056, 3.74, 8.144], [5.02, 7.745, 12.308], [9.045, 8.014, 8.402], [8.076, 9.159, 7.824], [2.05, 4.92, 24.465], [9.267, 6.288, 20.372], [9.046, 4.92, 24.461], [2.19, 7.911, 18.977], [1.838, 1.962, 17.31], [3.754, 5.242, 20.348], [5.172, 5.196, 16.067], [7.229, -0.227, 20.399], [9.039, 2.11, 24.521], [2.045, -0.331, 24.471], [0.297, 0.961, 24.099], [0.301, -0.292, 22.515], [7.406, 8.751, 16.794], [9.053, 8.799, 23.001], [9.051, -0.329, 24.472], [0.296, 2.434, 22.712], [3.798, 6.209, 24.097], [5.788, 3.041, 17.425], [5.536, 8.997, 20.841], [5.548, 7.359, 24.524], [7.394, 5.647, 20.418], [5.544, -0.331, 24.457], [1.52, 6.28, 15.533], [7.306, -0.298, 22.514], [2.049, 3.547, 22.993], [9.227, 3.583, 20.685], [10.377, 1.577, 19.516], [2.106, 1.029, 20.572], [5.741, 2.584, 19.406], [1.871, 6.369, 20.297], [9.044, 3.545, 22.995], [7.284, 4.956, 22.515], [0.324, 5.088, 20.385], [3.847, -0.021, 20.415], [7.577, 3.946, 15.202], [5.541, 3.549, 22.997], [2.05, 2.112, 24.522], [7.73, 1.617, 19.6], [2.048, 7.362, 24.523], [3.998, 1.395, 18.854], [2.074, 9.007, 20.836], [5.592, 1.013, 20.725], [7.303, 7.68, 22.712], [5.23, 3.765, 20.898], [5.543, 4.917, 24.475], [9.069, 9.49, 20.801], [3.786, -0.3, 22.51], [3.809, 6.621, 18.764], [5.549, 8.791, 22.994], [5.541, 2.11, 24.522], [7.121, 6.703, 18.637], [3.799, 7.676, 22.704], [9.225, 9.524, 17.037], [3.793, 0.96, 24.091], [2.086, 2.533, 19.206], [3.795, 2.424, 22.696], [5.488, 6.379, 20.638], [7.297, 6.209, 24.099], [0.301, 7.68, 22.702], [0.303, 4.957, 22.51], [7.291, 2.43, 22.702], [0.412, -0.219, 20.333], [0.301, 6.213, 24.093], [2.05, 8.798, 22.995], [3.802, 4.953, 22.513], [5.449, 7.784, 19.047], [5.407, 8.075, 16.897], [0.812, 9.441, 18.59], [7.294, 0.963, 24.093], [9.053, 7.36, 24.524], [2.118, 3.83, 20.897], [6.434, 0.146, 16.34], [7.147, 4.14, 19.241], [4.106, 3.8, 16.666], [8.687, 5.228, 10.58], [3.486, 2.178, 12.123], [9.011, 3.09, 17.818], [5.258, 7.214, 14.854], [0.41, 9.216, 16.312], [6.849, 9.376, 18.69], [4.675, -0.667, 14.73], [3.79, 9.229, 18.793], [4.008, 0.241, 16.66], [7.654, 6.809, 15.958], [2.23, -0.662, 16.275], [3.701, 3.909, 18.729], [10.181, 5.207, 15.953], [6.648, 0.972, 13.729], [0.38, 3.237, 16.397], [0.926, 5.945, 13.594], [7.39, 4.734, 17.017], [0.761, 4.07, 18.712], [0.039, 7.81, 15.158], [7.026, 3.002, 13.182], [9.017, 4.245, 13.179], [8.98, 6.273, 14.152], [7.092, 8.914, 14.695]]}, "run_times": ["melt and quench of 2 cells with the learned potential PET-MAD, 64 runs (169 atoms): 2,095 to 5,695 s each on 4 vCPUs (AMD EPYC, Intel Xeon).", "r²SCAN relaxation, 127 runs (169 atoms): 546 to 6,864 s each on 16 vCPUs (AMD EPYC, Intel Xeon).", "HSE06 single point, 4 runs (169 atoms): 672 to 1,962 s each on 16 vCPUs (AMD EPYC, Intel Xeon).", "r²SCAN relaxation, with no result as it passed its time limit: 21,604 s on 16 vCPUs (Intel Xeon)."]}